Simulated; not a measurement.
{"formula": "PtF6", "space_group": "Pnma", "property": "electric field gradients and quadrupole couplings", "method": {"name": "r²SCAN+rVV10", "program": "dft", "known_error": "In our tests on 74 crystals, none a known magnet or with a U, 83 quadrupole couplings lay typically 10% from the measured ones, but small ones can be far off, and in four salts with nearly degenerate d orbitals Fe's Mössbauer splittings were mostly 1.6 to 3 times too large."}, "notes": ["The gradients are for atoms at rest. Vzz is the tensor's principal value of largest size. A site's number counts its element's sites in the structure's order.", "Spin–orbit coupling is left out, which can move the gradients at and beside Pt. In our tests it moved some heavy elements' by next to nothing, and Bi's in Bi₂Se₃ by over half.", "The gradients are those of the magnetic state, whose order, uneven filling of the orbitals or slight distortion can give a site a gradient or an asymmetry that the structure's symmetry forbids. Where it makes a site's atoms differ, the largest is given.", "The remaining notes are on the crystal's structure and ground state.", "The crystal's molecules are separate and have unpaired electrons, so the run could miss a gap that needs those to stay on their own molecules, or the molecules to distort or pair up.", "The ground state's two gaps alone don't show whether spin–orbit coupling has inverted the bands.", "Without a U, r²SCAN+rVV10 can turn an insulating oxide or halide with moments into a metal.", "The magnetic orders were compared without spin–orbit coupling, which is strong on Pt, and can change which is lowest.", "r²SCAN+rVV10 can give a metal moments that are too large, or that the real one lacks, and can choose the wrong order."], "caution": "The crystal's structure or ground state is in some doubt; see the notes after the results.", "structure": {"cell": {"a": 8.978, "b": 8.291, "c": 4.78}, "sites": [["Pt", "4c", 0.1269, 0.25, 0.0857], ["F", "4c", 0.007, 0.25, 0.7678], ["F", "4c", 0.2468, 0.25, 0.4043], ["F", "8d", 0.0076, 0.0911, 0.2448], ["F", "8d", 0.2468, 0.0914, 0.9281]], "relaxed_in": "r²SCAN+rVV10", "starting_structure": "a calculated one from the Materials Project"}, "values": {"sites": {"Pt": {"Vzz_1e21_V_per_m2": null}, "F1": {"Vzz_1e21_V_per_m2": 20.8, "asymmetry": 0.15, "Vzz_axis": "towards a neighbouring Pt"}, "F2": {"Vzz_1e21_V_per_m2": 20.5, "asymmetry": 0.13, "Vzz_axis": "towards a neighbouring Pt"}, "F3": {"Vzz_1e21_V_per_m2": 20.3, "asymmetry": 0.08, "Vzz_axis": "towards a neighbouring Pt"}, "F4": {"Vzz_1e21_V_per_m2": 20.6, "asymmetry": 0.06, "Vzz_axis": "towards a neighbouring Pt"}}}, "ground_state": {"method": "r²SCAN+rVV10", "program": "dft", "energy_above_hull_meV_per_atom": 0, "magnetic_order": "ferromagnetic"}, "notes_on_the_results": {"notes": ["In 10²¹ V/m², Vzz comes out as +9.85 (asymmetry 0.32) at Pt. That isn't given as a value, since it's what is left of large parts that cancel, on which our codes have disagreed.", "By Löwdin's projections, F1's p orbital along the axis of Vzz holds 1.62 electrons, and the two across it 1.89 each on average; F2's p orbital along the axis of Vzz holds 1.62 electrons, and the two across it 1.89 each on average; F4's p orbital along the axis of Vzz holds 1.62 electrons, and the two across it 1.89 each on average. These counts move charge from anions to cations, so they compare only between sites with like neighbours, and to about 0.03 electron. In our tests such counts followed large changes of a gradient, but not always those of about 10%.", "The remaining notes are on the crystal's structure and ground state.", "By the formula's charges, its Pt has four 5d electrons, and in an octahedron spin–orbit coupling usually leaves such an ion with no moment (J = 0). So the real crystal may well have no moments on Pt, and no order of them. In our tests K₂OsBr₆ and Ba₂YIrO₆ kept their moments even with the coupling, though both are really non-magnetic (Warzanowski et al., doi:10.1103/PhysRevB.108.125120, 2023; and Hammerath et al., arXiv:1707.06027, 2017)."]}, "run_times": {"this_property": ["r²SCAN+rVV10 single point with electric field gradients, 2 runs (28 atoms, spin-polarised): 37 s (160 k-points) and 2.4 min (300 k-points) on 16 vCPUs.", "r²SCAN+rVV10 single point (28 atoms, 256 k-points, spin-polarised): 58 s on 16 vCPUs (AMD EPYC).", "Together these used 64 vCPU-minutes."]}}